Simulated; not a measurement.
{"title": "H₂O breaking the Si–Si back bond of (*Si)₃SiH, with a second H₂O as the proton's relay, on Si(111), with one H on each top Si atom", "sort": "cleavage of a back bond", "process": "chemical etching, by neutral molecules or atoms in a vacuum, with no ions, light or solvent", "equation": "(*Si)₃SiH + H₂O(g) + H₂O(g) → (*Si)₂SiH(OH) + *SiH + H₂O(g)", "notation": "A star marks an atom that is bound to the rest of the solid, a dot a dangling bond, and (g) one molecule or atom in the gas.", "surface": "Si(111), with one H on each top Si atom.", "molecules": ["H₂O, water"], "series": [{"series": "A molecule breaks one of a surface atom's bonds (the proton's relay: H₂O; the surface: Si(111), with one H on each top Si atom; the site: 1; the bond: to *Si (a back bond); the atom's end groups: H; the atom's bonds to the solid: 3)", "what_changes": "the etchant", "here": "H₂O"}, {"series": "A molecule breaks one of a surface atom's bonds (the etchant: H₂O; the surface: Si(111), with one H on each top Si atom; the site: 1; the bond: to *Si (a back bond); the atom's end groups: H; the atom's bonds to the solid: 3)", "what_changes": "the proton's relay", "here": "H₂O"}, {"series": "A molecule breaks one of a surface atom's bonds (the etchant: H₂O; the proton's relay: H₂O; the surface: Si(111), with one H on each top Si atom; the site: 1; the bond: to *Si (a back bond); the atom's bonds to the solid: 3)", "what_changes": "the atom's end groups", "here": "H"}, {"series": "A molecule breaks one of a surface atom's bonds (the etchant: H₂O; the proton's relay: H₂O; the atom's end groups: H; the atom's bonds to the solid: 3; the kind of bond: one to the solid)", "what_changes": "the surface and its site, and where an atom has unlike bonds the one that breaks", "here": "Si(111), with one H on each top Si atom; site 1; (*Si)₃SiH; bond to *Si (a back bond)"}], "method": {"slab": "The slab was cut from the bulk crystal, with 3 bilayers and an H-capped back. The lowest bilayer and its H are held. For this record DFT relaxed all but the 27 held atoms of the slab's 72 (Si₅₄H₁₈), in a periodic cell of 11.53 by 11.53 Å at 120° (1.15 nm²) that is 25 Å high.", "dft": "Plane-wave PAW DFT, with a cutoff of 540 eV (around which the plane waves fade out), a 2×2 mesh of k-points shifted from Γ by 0.5 and 0.5 of a step, Gaussian smearing of 0.01 eV and a dipole correction. Each gas is one molecule in a box, at the same cutoff. Structures were converged on r²SCAN+rVV10's own forces, to 0.03 eV/Å unless a doubt says otherwise, by our optimiser, in which a learned potential only chooses the next point. Each energy is then a single point with a search for lower electronic states, magnetic ones included. The values in HSE06-D3(BJ), rev-vdW-DF2, RPBE and ωB97M-V are such single points on r²SCAN+rVV10's structures, and not those methods' own minima or saddles. RPBE has no dispersion term, so can put a state that dispersion binds, as it does a large adsorbed molecule, far too high.", "search": "Paths were searched with the potential PET-MAD (PET-MAD-S 1.6, learned from r²SCAN without spin), with D3(BJ) added. From 3 choices of reacting atoms it relaxed 175 poses with the bonds half made, tried to climb from 25 of them to saddles, and drove the bonds from 16 other starts, and found 27 paths, repeats included. 9 of the lowest paths were then tried in DFT. The record gives one that runs downhill from the gas if there is one, and otherwise the lowest, preferring those without side reactions. Each saddle has a negative curvature in DFT, and was followed down on both sides. A lower path, or another reaction altogether, may exist. Any barrier between the gas and the path's start wasn't searched for in DFT. Beside those counts, a second search from 38 new starts, with another learned potential, offered DFT two further paths. The lowest product was also sought by a second search, from new starts.", "clusters": "A value “on a cluster” is the slab's in ωB97M-V, plus the named method's less ωB97M-V's on H20O2Si7, which is cut from each structure around the reacting atoms, with H on its 13 cut bonds. A gas is its own cluster. Those runs are the DFT code's, all-electron and scalar-relativistic, with the functionals in x2c-TZVPPall with added diffuse functions, and with no counterpoise correction. CCSD(T) is on restricted Hartree–Fock orbitals, with a frozen core and frozen natural orbitals, in x2c-TZVPPall, and MP2 adds the step to x2c-QZVPPall with diffuse functions, without extrapolating. Whatever the cluster leaves out, such as most of a molecule's binding by dispersion, stays the hybrid's. As a test of the cut, the change from r²SCAN+rVV10 to ωB97M-V in the barrier differs by 0.01 eV between cluster and slab, or 0% of that value.", "zero_point_terms": "They are harmonic, from the vibrations of 16 atoms at and around the reacting bonds, with all the others held.", "warnings": "The optimiser's points go through the program's interface for dynamics, which can warn of a trajectory's energy whenever the search jumps to an unrelated structure. A real change of electronic state at a given structure shows against its single point, and is then listed as a doubt."}, "known_errors": ["Where 17 saddles from the same search were set against experiments, mostly for small molecules on silicon and metals, r²SCAN+rVV10's energy from the gas was off by 0.38 eV on average (70% of their mean size), and too low in 16. Against seven measured activation energies of eliminations from silanes, halodisilanes and germanes in the gas, r²SCAN+rVV10 with zero-point terms was off by 0.18 eV on average (8%), and missed our mark on the changes between like reactions (0.28 eV off, or about 100% of their mean size). On those molecules ωB97M-V (7%) and CCSD(T) (5%) met our marks. The highest step of one atom's removal didn't predict the measured activation energies of eight whole etches of Si and SiO₂, and missed our mark. Three of those, all by halogens or their atoms, had a stage for which no path to a stable product was found, and the other five were off by 0.8 eV on average (about 80%).", "In a random 44 steps with a whole barrier, a harder search from another seed moved that by a mean 0.04 eV (3%), and lowered no highest saddle by over 0.05 eV, but in two it found only a barrier 0.3 or 0.5 eV (5 or 48%) higher. Of eight with a partial or stray path, it lowered one by 1.05 eV (75% of those barriers' mean). Of 11 with no barrier, it gave a saddle in one. ", "Energies are electronic ones, extrapolated to no smearing, with no zero-point, thermal or entropy terms and no spin–orbit coupling. They hold for this slab and coverage, and the slab's size wasn't varied for this case."], "reacting_bonds": {"mechanism_searched": "The reacting Si atom gains OH, and the Si atom from which it parts gains H. The proton goes by way of a second H₂O, which takes it and gives up one of its own.", "site_and_mechanism": "by a relay", "bonds_to_form": ["Si46–O73", "O76–H74", "Si43–H77"], "bonds_to_break": ["O73–H74", "O76–H77", "Si46–Si43"]}, "outcome": "One saddle was found on the path.", "values": [{"quantity": "barrier", "definition": "The energy of the saddle less that of the path's start.", "eV": {"r²SCAN+rVV10": 2.23, "CCSD(T) on a cluster": 2.67, "HSE06-D3(BJ)": 2.39, "rev-vdW-DF2": 2.18, "RPBE": 2.65, "ωB97M-V": 2.53}, "agreement": "The slab's 4 methods with dispersion span 0.35 eV, or 16% of r²SCAN+rVV10's value.", "zero_point_term_to_add_eV": {"r²SCAN+rVV10": -0.09}}, {"quantity": "saddle's energy from the gas", "definition": "The energy of the saddle less that of the reactants apart. It's negative where the saddle lies below the gas's level.", "eV": {"r²SCAN+rVV10": 1.74, "CCSD(T) on a cluster": 2.22, "HSE06-D3(BJ)": 1.93, "rev-vdW-DF2": 1.73, "RPBE": 2.67, "ωB97M-V": 2.05}, "agreement": "The slab's 4 methods with dispersion agree on the sign, and span 0.32 eV, or 18% of r²SCAN+rVV10's value. RPBE, without dispersion, has the same sign as r²SCAN+rVV10.", "zero_point_term_to_add_eV": {"r²SCAN+rVV10": 0.04}}, {"quantity": "reverse barrier", "definition": "The energy of the saddle less that of the path's end.", "eV": {"r²SCAN+rVV10": 2.01, "CCSD(T) on a cluster": 2.39, "HSE06-D3(BJ)": 2.07, "rev-vdW-DF2": 1.94, "RPBE": 2.15, "ωB97M-V": 2.35}, "agreement": "The slab's 4 methods with dispersion span 0.41 eV, or 20% of r²SCAN+rVV10's value.", "zero_point_term_to_add_eV": {"r²SCAN+rVV10": -0.06}}, {"quantity": "adsorption energy", "definition": "The energy of the path's start less that of the reactants apart. It's negative where the gas binds, before it reacts. Only places near the reacting sites were searched.", "eV": {"r²SCAN+rVV10": -0.49, "CCSD(T) on a cluster": -0.44, "HSE06-D3(BJ)": -0.46, "rev-vdW-DF2": -0.44, "RPBE": 0.02, "ωB97M-V": -0.48}, "agreement": "The slab's 4 methods with dispersion agree on the sign, and span 0.05 eV, or 10% of r²SCAN+rVV10's value.", "zero_point_term_to_add_eV": {"r²SCAN+rVV10": 0.14}}, {"quantity": "reaction energy", "definition": "The energy of the products apart less that of the reactants apart. It's negative where the step releases energy. The surface after was relaxed from this path's end, and may not be in its lowest form.", "eV": {"r²SCAN+rVV10": 0.1, "CCSD(T) on a cluster": 0.18, "HSE06-D3(BJ)": 0.24, "rev-vdW-DF2": 0.16, "RPBE": 0.66, "ωB97M-V": 0.06}, "agreement": "The slab's 4 methods with dispersion agree on the sign, and span 0.18 eV. RPBE, without dispersion, has the same sign as r²SCAN+rVV10.", "zero_point_term_to_add_eV": {"r²SCAN+rVV10": 0.02}}, {"quantity": "reaction energy before anything leaves", "definition": "The energy of the path's end less that of the reactants apart.", "eV": {"r²SCAN+rVV10": -0.27, "CCSD(T) on a cluster": -0.17, "HSE06-D3(BJ)": -0.14, "rev-vdW-DF2": -0.21, "RPBE": 0.52, "ωB97M-V": -0.3}, "agreement": "The slab's 4 methods with dispersion agree on the sign, and span 0.16 eV, or 59% of r²SCAN+rVV10's value. RPBE, without dispersion, has the opposite sign to r²SCAN+rVV10.", "zero_point_term_to_add_eV": {"r²SCAN+rVV10": 0.1}}, {"quantity": "desorption energy of what leaves", "definition": "The energy of the products apart less that of the path's end. It includes the surface's relaxation afterwards, and no barrier to it was searched for.", "eV": {"r²SCAN+rVV10": 0.38, "CCSD(T) on a cluster": 0.34, "HSE06-D3(BJ)": 0.38, "rev-vdW-DF2": 0.37, "RPBE": 0.13, "ωB97M-V": 0.36}, "agreement": "The slab's 4 methods with dispersion agree on the sign, and span 0.02 eV, or 5% of r²SCAN+rVV10's value. RPBE, without dispersion, has the same sign as r²SCAN+rVV10.", "zero_point_term_to_add_eV": {"r²SCAN+rVV10": -0.08}}], "rate_constants": {"about": "log₁₀ of rates in s⁻¹ over one saddle at one site, by harmonic transition-state theory. Each takes its method's energies, and r²SCAN+rVV10's quantum vibrations of the atoms that the zero-point terms cover, with those under 50 cm⁻¹ raised to that. The spread is that of the methods with dispersion. It isn't the whole error, since tunnelling, other paths, anharmonic motion and the other atoms' entropy are left out. None is given where a barrier is too low for the theory, or from a molecule that the method binds by under 3kT. They haven't been checked against measurements, and aren't rates of growth or etching.", "tables": [{"of": "From the path's start over the saddle. The molecule can desorb instead, so this doesn't rank gases by how readily they react.", "rates": [{"celsius": 25, "log10_per_second": {"r²SCAN+rVV10": -25.5, "CCSD(T) on a cluster": -32.8, "HSE06-D3(BJ)": -28.2, "rev-vdW-DF2": -24.5, "RPBE": null, "ωB97M-V": -30.5}, "spread_in_decades": 8.3}, {"celsius": 250, "log10_per_second": {"r²SCAN+rVV10": -10.5, "CCSD(T) on a cluster": -14.7, "HSE06-D3(BJ)": -12.0, "rev-vdW-DF2": -10.0, "RPBE": null, "ωB97M-V": -13.4}, "spread_in_decades": 4.7}, {"celsius": 600, "log10_per_second": {"r²SCAN+rVV10": -2.6, "CCSD(T) on a cluster": -5.1, "HSE06-D3(BJ)": -3.5, "rev-vdW-DF2": -2.3, "RPBE": null, "ωB97M-V": -4.3}, "spread_in_decades": 2.8}]}, {"of": "Backwards from the path's end over the saddle. The molecule can desorb instead, so this doesn't rank gases by how readily they react.", "rates": [{"celsius": 25, "log10_per_second": {"r²SCAN+rVV10": -21.4, "CCSD(T) on a cluster": -27.8, "HSE06-D3(BJ)": -22.4, "rev-vdW-DF2": -20.2, "RPBE": null, "ωB97M-V": -27.2}, "spread_in_decades": 7.6}, {"celsius": 250, "log10_per_second": {"r²SCAN+rVV10": -7.4, "CCSD(T) on a cluster": -11.0, "HSE06-D3(BJ)": -8.0, "rev-vdW-DF2": -6.7, "RPBE": null, "ωB97M-V": -10.7}, "spread_in_decades": 4.3}, {"celsius": 600, "log10_per_second": {"r²SCAN+rVV10": 0.0, "CCSD(T) on a cluster": -2.1, "HSE06-D3(BJ)": -0.3, "rev-vdW-DF2": 0.4, "RPBE": null, "ωB97M-V": -1.9}, "spread_in_decades": 2.5}]}]}, "notes": ["A separate search over sites and conformers found no product of this equation alone that lies more than 0.05 eV below this path's.", "HSE06-D3(BJ)'s values are less sure, since the program warned of the saddle (dispersion reference change)."], "states": {"about": "All of these are r²SCAN+rVV10's, unless a key names another method. An atom's number is its place in the cell, and a bonded neighbour is any atom within about 1.3 times the sum of the covalent radii, which at a saddle can be a mere contact. Energies count from the surface before the step, with any arriving gas far away. An imaginary wavenumber is from DFT's curvature along a direction that the optimiser's model gave, so its size is a lower limit. Stiff vibrations are the harmonic ones above 1300 cm⁻¹, of the atoms around the reacting bonds alone. Bader's charges are left out where their basins were doubtful, and on a slab with covalent bonds between like atoms, where their signs can mislead. Löwdin's are on another scale, and are too positive by the electrons that their orbitals miss, as their mean shows. A slab's gap and edges are those of the whole thin slab at its k-points, surface states and underside included, so they aren't the material's own. Those points omit Γ, so they can overstate even the slab's gap, and serve only to compare states. Where a molecule has no bound empty level, its LUMO is a state of its box. The dipole is the whole cell's, and is positive where its positive end is on top.", "in_order": [{"state": "the surface before the step", "is": "a minimum", "lengths_Å": {"Si46–Si43": 2.35}, "stiff_vibrations_per_cm": [2144, 2146, 2151], "bonded_neighbours_Å": {"Si43": "Si47 2.35, Si46 2.35, Si52 2.35, Si28 2.35", "Si46": "H64 1.49, Si45 2.34, Si37 2.35, Si43 2.35"}, "loewdin_charges_e": {"Si43": 0.02, "Si46": 0.15, "mean of all atoms": 0.04}, "gap_eV": {"r²SCAN+rVV10": 1.42, "HSE06-D3(BJ)": 1.85}, "band_edges_from_the_vacuum_eV": {"r²SCAN+rVV10": {"highest_filled": -5.04, "lowest_empty": -3.62}, "HSE06-D3(BJ)": {"highest_filled": -5.27, "lowest_empty": -3.42}}, "dipole_e_Å": 0.0}, {"state": "the first arriving gas", "is": "a molecule of H₂O", "lengths_Å": {"O73–H74": 0.96}, "stiff_vibrations_per_cm": [1642, 3811, 3913], "bonded_neighbours_Å": {"O73": "H74 0.96, H75 0.96", "H74": "O73 0.96"}, "loewdin_charges_e": {"O73": -0.73, "H74": 0.43, "mean of all atoms": 0.04}, "homo_lumo_gap_eV": {"r²SCAN+rVV10": 7.22, "HSE06-D3(BJ)": 7.97}}, {"state": "the second arriving gas", "is": "a molecule of H₂O", "lengths_Å": {"O76–H77": 0.96}, "stiff_vibrations_per_cm": [1642, 3811, 3913], "bonded_neighbours_Å": {"O76": "H77 0.96, H78 0.96", "H77": "O76 0.96"}, "loewdin_charges_e": {"O76": -0.73, "H77": 0.43, "mean of all atoms": 0.04}, "homo_lumo_gap_eV": {"r²SCAN+rVV10": 7.22, "HSE06-D3(BJ)": 7.97}}, {"state": "the path's start", "is": "a minimum", "energy_eV": -0.49, "lengths_Å": {"Si46–O73": 3.54, "O76–H74": 1.84, "Si43–H77": 3.63, "O73–H74": 0.97, "O76–H77": 0.97, "Si46–Si43": 2.35}, "bonded_neighbours_Å": {"Si43": "Si52 2.35, Si47 2.35, Si46 2.35, Si28 2.36", "Si46": "H64 1.49, Si45 2.34, Si37 2.35, Si43 2.35", "O73": "H75 0.96, H74 0.97", "H74": "O73 0.97", "O76": "H78 0.96, H77 0.97", "H77": "O76 0.97"}, "loewdin_charges_e": {"Si43": 0.01, "Si46": 0.16, "O73": -0.74, "H74": 0.4, "O76": -0.69, "H77": 0.41, "mean of all atoms": 0.04}, "gap_eV": {"r²SCAN+rVV10": 1.42, "HSE06-D3(BJ)": 1.85}, "dipole_e_Å": 0.09}, {"state": "the saddle", "is": "a saddle", "energy_eV": 1.74, "lengths_Å": {"Si46–O73": 1.76, "O76–H74": 1.02, "Si43–H77": 1.86, "O73–H74": 1.5, "O76–H77": 1.26, "Si46–Si43": 2.91}, "angles_deg": {"H74–O73–Si46": 103, "Si43–Si46–O73": 81, "O73–H74–O76": 144, "H77–O76–H74": 90, "O76–H77–Si43": 161, "Si46–Si43–H77": 56}, "imaginary_wavenumber_per_cm": 1097, "stiff_vibrations_per_cm": [1401, 1518, 1953, 2030, 2132, 2727, 3641, 3767], "bonded_neighbours_Å": {"Si43": "H77 1.86, Si47 2.35, Si52 2.36, Si28 2.39, Si46 2.91", "Si46": "H64 1.53, O73 1.76, Si37 2.31, Si45 2.39, Si43 2.91", "O73": "H75 0.97, Si46 1.76", "H74": "O76 1.02", "O76": "H78 0.97, H74 1.02", "H77": "Si43 1.86"}, "loewdin_charges_e": {"Si43": -0.13, "Si46": 0.57, "O73": -0.73, "H74": 0.4, "O76": -0.57, "H77": 0.23, "mean of all atoms": 0.04}, "gap_eV": {"r²SCAN+rVV10": 1.42, "HSE06-D3(BJ)": 1.84}, "dipole_e_Å": 0.39}, {"state": "the path's end", "is": "a minimum", "energy_eV": -0.27, "lengths_Å": {"Si46–O73": 1.65, "O76–H74": 0.97, "Si43–H77": 1.49, "O73–H74": 3.1, "O76–H77": 4.65, "Si46–Si43": 3.33}, "stiff_vibrations_per_cm": [1642, 2099, 2133, 2135, 2165, 3426, 3738, 3853], "bonded_neighbours_Å": {"Si43": "H77 1.49, Si28 2.31, Si47 2.32, Si52 2.32", "Si46": "H64 1.50, O73 1.65, Si37 2.36, Si45 2.37", "O73": "H75 0.98, Si46 1.65", "H74": "O76 0.97", "O76": "H78 0.96, H74 0.97", "H77": "Si43 1.49"}, "loewdin_charges_e": {"Si43": 0.19, "Si46": 0.73, "O73": -0.76, "H74": 0.42, "O76": -0.68, "H77": -0.1, "mean of all atoms": 0.04}, "gap_eV": {"r²SCAN+rVV10": 1.4, "HSE06-D3(BJ)": 1.83}, "dipole_e_Å": 0.09}, {"state": "the surface after the step", "is": "a minimum", "lengths_Å": {"Si46–O73": 1.67, "Si43–H77": 1.5, "Si46–Si43": 3.32}, "stiff_vibrations_per_cm": [2075, 2108, 2158, 2161, 3845], "bonded_neighbours_Å": {"Si43": "H77 1.50, Si28 2.31, Si52 2.32, Si47 2.32", "Si46": "H64 1.50, O73 1.67, Si37 2.36, Si45 2.36", "O73": "H75 0.96, Si46 1.67", "H77": "Si43 1.50"}, "loewdin_charges_e": {"Si43": 0.19, "Si46": 0.71, "O73": -0.76, "H77": -0.11, "mean of all atoms": 0.04}, "gap_eV": {"r²SCAN+rVV10": 1.4, "HSE06-D3(BJ)": 1.83}, "band_edges_from_the_vacuum_eV": {"r²SCAN+rVV10": {"highest_filled": -4.77, "lowest_empty": -3.37}, "HSE06-D3(BJ)": {"highest_filled": -5.01, "lowest_empty": -3.18}}, "dipole_e_Å": 0.16}, {"state": "the leaving gas", "is": "a molecule of H₂O", "lengths_Å": {"O76–H74": 0.96}, "stiff_vibrations_per_cm": [1642, 3810, 3913], "bonded_neighbours_Å": {"H74": "O76 0.96", "O76": "H78 0.96, H74 0.96"}, "loewdin_charges_e": {"H74": 0.43, "O76": -0.73, "mean of all atoms": 0.04}, "homo_lumo_gap_eV": {"r²SCAN+rVV10": 7.22, "HSE06-D3(BJ)": 7.97}}]}, "structures": {"about": "Positions in Å of the reacting groups and the atoms that hold them, with the vacuum along +z. The minima and saddles are r²SCAN+rVV10's. The slab is periodic in its plane, so two bonded atoms may be printed a cell apart.", "the path's start": "Si28 1.92 5.55 11.43; Si37 5.76 5.55 13.80; Si43 1.93 5.55 13.80; Si45 3.85 2.22 13.74; Si46 3.85 4.42 14.55; Si47 1.90 7.78 14.55; Si52 -0.01 4.43 14.50; H64 3.84 4.32 16.04; O73 3.87 6.84 17.13; H74 3.09 6.35 17.48; H75 4.62 6.42 17.55; O76 1.54 5.52 18.02; H77 1.16 5.01 17.30; H78 0.87 6.18 18.22", "the saddle": "Si28 1.95 5.49 11.51; Si37 5.84 5.61 13.70; Si43 1.99 5.44 13.90; Si45 3.87 2.24 13.84; Si46 4.44 4.27 14.95; Si47 1.92 7.70 14.55; Si52 -0.12 4.51 14.39; H64 5.50 3.55 15.77; O73 3.93 5.19 16.36; H74 2.71 4.45 16.83; H75 4.67 5.19 16.99; O76 1.95 3.83 16.52; H77 2.06 4.28 15.35; H78 1.09 4.18 16.80", "the path's end": "Si28 1.85 5.59 11.31; Si37 5.85 5.50 13.86; Si43 1.88 5.58 13.62; Si45 3.93 2.19 13.86; Si46 4.45 4.11 15.15; Si47 1.98 7.72 14.52; Si52 0.08 4.41 14.50; H64 5.40 3.52 16.15; O73 3.30 4.86 16.06; H74 2.00 2.39 17.42; H75 2.94 4.33 16.80; O76 2.10 3.22 17.90; H77 3.17 4.84 13.67; H78 1.21 3.54 18.03"}, "run_times": ["search for the step's paths with the learned potential PET-MAD and D3(BJ) (78 atoms): 6,190 s on 16 vCPUs (AMD EPYC).", "starts for a second search with the learned potential PET-MAD and D3(BJ) (78 atoms): 223 s on 8 vCPUs (AMD EPYC).", "searches for saddles and their ends with a learned potential, and not DFT (78 atoms): 27 s on one shared H100.", "single points on a second search's paths with the learned potential PET-MAD and D3(BJ) (78 atoms): 54 s on 4 vCPUs (AMD EPYC).", "r²SCAN+rVV10 relaxation, with the learned potential PET-MAD choosing the steps, 11 runs (72 to 78 atoms): 26 to 60 s each on 16 vCPUs (AMD EPYC).", "r²SCAN+rVV10 single point, with a search for lower electronic states, 14 runs (72 to 78 atoms): 42 to 173 s each on 16 vCPUs (AMD EPYC, Intel Xeon).", "r²SCAN+rVV10 relaxation of a molecule in the DFT code, with the learned potential PET-MAD choosing the steps, 2 runs (3 atoms): 9 to 29 s each on 8 vCPUs (AMD EPYC, Intel Xeon).", "r²SCAN+rVV10 single point of a molecule in the DFT code, with a search for lower electronic states, 2 runs (3 atoms): 13 s each on 8 vCPUs (AMD EPYC).", "r²SCAN+rVV10 search for saddles and their ends in the DFT code, with the learned potential PET-MAD choosing the steps (78 atoms): 2,383 s on 16 vCPUs (Intel Xeon).", "search for the lowest product with the learned potential PET-MAD and D3(BJ), 2 runs (75 to 78 atoms): 177 to 262 s each on 16 vCPUs (AMD EPYC, Intel Xeon).", "first guesses at the step's saddles with the learned potential PET-MAD and D3(BJ) (75 atoms): 137 s on 16 vCPUs (Intel Xeon).", "relaxations with a learned potential, and not DFT (75 atoms): 22 s on one shared H100.", "checks of the proposed structures with the learned potential PET-MAD and D3(BJ) (75 atoms): 17 s on 8 vCPUs (AMD EPYC).", "rev-vdW-DF2 single point of a molecule in the DFT code, with a search for lower electronic states, 2 runs (3 atoms): 9 to 19 s each on 8 vCPUs (AMD EPYC, Intel Xeon).", "RPBE single point of a molecule in the DFT code, with a search for lower electronic states, 2 runs (3 atoms): 6 s each on 8 vCPUs (AMD EPYC, Intel Xeon).", "HSE06-D3(BJ) single point of a molecule in the DFT code, with a search for lower electronic states, 2 runs (3 atoms): 11 to 18 s each on 8 vCPUs (AMD EPYC, Intel Xeon).", "ωB97M-V single point of a molecule in the DFT code, with a search for lower electronic states, 2 runs (3 atoms): 30 to 41 s each on 8 vCPUs (AMD EPYC, Intel Xeon).", "rev-vdW-DF2 single point, with a search for lower electronic states (72 atoms): 30 s on 16 vCPUs (AMD EPYC).", "RPBE single point, with a search for lower electronic states (72 atoms): 24 s on 16 vCPUs (AMD EPYC).", "HSE06-D3(BJ) single point, with a search for lower electronic states (72 atoms): 21 s on one H200.", "ωB97M-V single point, with a search for lower electronic states (72 atoms): 40 s on one H200.", "rev-vdW-DF2 single points on 4 structures in the DFT code, with a search for lower electronic states (78 atoms): 183 s on 16 vCPUs (Intel Xeon).", "RPBE single points on 4 structures in the DFT code, with a search for lower electronic states (78 atoms): 106 s on 16 vCPUs (AMD EPYC).", "HSE06-D3(BJ) single points on 4 structures in the DFT code, with a search for lower electronic states (78 atoms): 48 s on one H200.", "ωB97M-V single points on 4 structures in the DFT code, with a search for lower electronic states (78 atoms): 124 s on one H200.", "r²SCAN+rVV10 force constants by finite differences in the DFT code, 5 runs (72 to 78 atoms): 262 to 772 s each on 16 vCPUs (AMD EPYC, Intel Xeon).", "r²SCAN+rVV10 force constants by finite differences in the DFT code, 2 runs (3 atoms): 32 to 71 s each on 8 vCPUs (AMD EPYC, Intel Xeon).", "single points of a molecule or a capped cluster in HSE06-D3(BJ), ωB97M-V, r²SCAN+rVV10, in a triple-zeta basis, in the DFT code, 7 runs (3 to 29 atoms): 2 to 50 s each on 8 vCPUs (AMD EPYC, Intel Xeon).", "CCSD(T) of a molecule or a capped cluster in a triple-zeta basis, with MP2 in a quadruple-zeta one, in the DFT code, 2 runs (23 to 26 atoms): 95 to 187 s each on 16 vCPUs (AMD EPYC).", "CCSD(T) of a molecule or a capped cluster in a triple-zeta basis, with MP2 in a quadruple-zeta one, in the DFT code, 2 runs (3 atoms): 3 to 5 s each on 8 vCPUs (AMD EPYC, Intel Xeon).", "CCSD(T) of a molecule or a capped cluster in a triple-zeta basis, with MP2 in a quadruple-zeta one, in the DFT code, 3 runs (29 atoms): 111 to 245 s each on 32 vCPUs (AMD EPYC, Intel Xeon)."]}